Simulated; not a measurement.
{"formula": "MnAlTe4", "space_group": "P2/m", "property": "electric field gradients and quadrupole couplings", "method": {"name": "r²SCAN+rVV10", "program": "dft", "known_error": "In our tests on 74 crystals, none a known magnet or with a U, 83 quadrupole couplings lay typically 10% from the measured ones, but small ones can be far off, and in four salts with nearly degenerate d orbitals Fe's Mössbauer splittings were mostly 1.6 to 3 times too large."}, "notes": ["The gradients are for atoms at rest. Vzz is the tensor's principal value of largest size. A coupling is the size of eQVzz/h, for the isotope's tabulated quadrupole moment Q (Stone, IAEA, INDC(NDS)-0833, 2021). A site's number counts its element's sites in the structure's order.", "Spin–orbit coupling is left out, which can move the gradients at and beside Te. In our tests it moved some heavy elements' by next to nothing, and Bi's in Bi₂Se₃ by over half.", "The gradients are those of the magnetic state, whose order, uneven filling of the orbitals or slight distortion can give a site a gradient or an asymmetry that the structure's symmetry forbids. Where it makes a site's atoms differ, the largest is given. An NQR line leaves out the hyperfine field of that order, which would split it.", "The remaining notes are on the crystal's structure and ground state.", "r²SCAN+rVV10 can give a metal moments that are too large, or that the real one lacks, and can choose the wrong order."], "caution": "Some of these results are doubtful; see the notes after them.", "structure": {"cell": {"a": 6.638, "b": 3.8, "c": 6.837, "beta": 108.16}, "sites": [["Mn", "1a", 0, 0, 0], ["Al", "1f", 0, 0.5, 0.5], ["Te", "2m", 0.2507, 0, 0.7554], ["Te", "2n", 0.2452, 0.5, 0.238]], "relaxed_in": "r²SCAN+rVV10", "starting_structure": "a calculated one from the Alexandria database"}, "values": {"sites": {"Mn": {"Vzz_1e21_V_per_m2": 0.64, "asymmetry": 0.17, "isotope": "55Mn", "quadrupole_coupling_size_MHz": 5.09, "highest_NQR_line_MHz": 1.52}, "Al": {"Vzz_1e21_V_per_m2": -0.37, "asymmetry": 0.42, "Vzz_axis": "at 44° to its shortest bond (to Te)", "isotope": "27Al", "quadrupole_coupling_size_MHz": 1.3, "highest_NQR_line_MHz": 0.379}, "Te1": {"Vzz_1e21_V_per_m2": -16.5, "asymmetry": 0.52}, "Te2": {"Vzz_1e21_V_per_m2": -15.7, "asymmetry": 0.4}}}, "ground_state": {"method": "r²SCAN+rVV10", "program": "dft", "energy_above_hull_meV_per_atom": 82, "magnetic_order": "antiferromagnetic"}, "notes_on_the_results": {"notes": ["By Löwdin's projections, Al's p orbital along the axis of Vzz holds 0.68 electrons, and the two across it 0.66 each on average. These counts move charge from anions to cations, so they compare only between sites with like neighbours, and to about 0.03 electron. In our tests an imbalance of under 0.2 electron followed the gradient poorly.", "At Mn, Te1 and Te2, a coarser mesh of k-points may change the gradient by up to a quarter, or by 0.04 × 10²¹ V/m² where it is small."]}, "run_times": {"this_property": ["r²SCAN+rVV10 single point with electric field gradients, 2 runs (12 atoms, spin-polarised): 39 s (576 k-points) and 43 s (288 k-points) on 16 vCPUs (AMD EPYC).", "r²SCAN+rVV10 single point (12 atoms, 280 k-points, spin-polarised): 46 s on 16 vCPUs (AMD EPYC).", "Together these used 34 vCPU-minutes."]}}